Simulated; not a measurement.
{"material": "amorphous Sc₀.₉Ca₀.₁O₁.₄₅ on GaN", "family": "amorphous insulators on GaN and silicon carbide", "design": {"channel": "GaN", "host": "Sc", "guest": "Ca", "share": 0.1, "nitrogen": 0}, "what": "one periodic stack of amorphous Sc₀.₉Ca₀.₁O₁.₄₅ and GaN(0001), with two interfaces", "formula": "Ca5Ga120Sc42H18N120O77", "method": "Quenched from the melt with the learned potential PET-MAD, and partly relaxed in r²SCAN with the channel's inner planes held. The barriers use this stack's line-up, HSE06 edges for the channel, and dielectric-dependent PBE0 edges for the vibrating glass. The channel is two mirrored halves, whose backs are capped with hydrogen and face each other across a gap.", "check_against_measurements": {"summary": "Barriers for holes were compared with 18 photoemission values from three groups, mostly of simple oxides on GaN. A change of insulator within one group's values was 0.63 eV off, against 1.03 eV for predicting no change, but among the metal oxides alone it was hardly better than predicting no change. Barriers for electrons failed the same check (1.6 eV off, no better than no change), and oxynitrides, the interface's own dipole and the other properties are unchecked.", "properties": {"barrier for holes": {"bar": "missed, with an error in a change of 0.63 eV, where 0.5 was allowed and predicting no change gives 1.03", "least_change_taken_as_resolved": "0.65 eV"}}, "failed": {"barrier for electrons": "an error in a change of 1.63 eV, against a bar of 0.50 and 1.60 for predicting no change"}}, "known_limit": "Against 12 measured cases on GaN and SiC, ten of this method's conduction edges were within about 0.8 eV, as often high as low. MgO's was about 3 eV too low, and that of an oxide of Al and Ti 1.5 eV too high. So a change in the barrier for electrons between insulators was no better than predicting none.", "caveats": ["By our own rule, a cell is partly crystallised if its cations' strongest Bragg peak is over half a perfect crystal's. Glassy ones have 0.15 to 0.4 of it, and some lie between.", "The hybrid's gaps of these glasses can miss those of real films by about 2 eV either way. Silica's is 9.9 eV against a measured 8.9 (Afanas'ev and Stesmans, 2000), and MgO's barriers on GaN are 2.3 eV for holes and 0.1 for electrons, against a measured 1.2 and 2.8 (Supardan and colleagues, 2019)."], "quench_ps": 13.8, "partly_crystallised": false, "strongest_bragg_peak_of_the_cations": 0.475, "barriers_ev": {"electrons": 1.475, "holes": 1.443}, "r2scan_gap_at_one_k_point_ev": 2.404, "largest_force_left_ev_angstrom": 0.061, "structure_from_learned_potential": {"lattice_angstrom": [[9.567, 5.524, 0.0], [-9.567, 5.524, 0.0], [0.0, 0.0, 47.089]], "sites_fractional": [["Ga", 1.0, 0.4996, 0.5946], ["Ga", 0.1704, 0.8386, 0.5948], ["Ga", 0.0032, 0.0022, 0.5965], ["Ga", 0.1674, 0.3341, 0.5953], ["Ga", 0.3349, 0.6683, 0.5957], ["Ga", 0.3361, 0.1694, 0.597], ["Ga", 0.4976, 0.504, 0.5962], ["Ga", 0.667, 0.8335, 0.597], ["Ga", 0.5029, 0.0022, 0.596], ["Ga", 0.6691, 0.3327, 0.5958], ["Ga", 0.8352, 0.671, 0.5939], ["Ga", 0.8342, 0.1681, 0.5969], ["N", 0.1675, 0.6689, 0.5822], ["N", 0.3374, 0.0035, 0.5821], ["N", 0.1693, 0.1678, 0.5825], ["N", 0.3317, 0.5015, 0.5817], ["N", 0.5019, 0.8347, 0.5825], ["N", 0.5023, 0.337, 0.5832], ["N", 0.6672, 0.6691, 0.582], ["N", 0.8347, 0.0008, 0.5832], ["N", 0.6688, 0.167, 0.5821], ["N", 0.8336, 0.5014, 0.582], ["N", 0.0034, 0.8374, 0.5817], ["N", 0.9987, 0.3327, 0.5819], ["Ga", 0.167, 0.667, 0.5407], ["Ga", 0.3342, 0.0009, 0.5407], ["Ga", 0.1672, 0.1666, 0.541], ["Ga", 0.3332, 0.5002, 0.5406], ["Ga", 0.5005, 0.8336, 0.541], ["Ga", 0.5002, 0.3338, 0.5414], ["Ga", 0.6663, 0.6671, 0.5407], ["Ga", 0.8335, 0.0, 0.5414], ["Ga", 0.6672, 0.1666, 0.5408], ["Ga", 0.8331, 0.4998, 0.5405], ["Ga", 0.0007, 0.8344, 0.5404], ["Ga", 0.9995, 0.3327, 0.5406], ["N", 0.0, 0.5, 0.5271], ["N", 0.1667, 0.8333, 0.5271], ["N", 0.0, 0.0, 0.5271], ["N", 0.1667, 0.3333, 0.5271], ["N", 0.3333, 0.6667, 0.5271], ["N", 0.3333, 0.1667, 0.5271], ["N", 0.5, 0.5, 0.5271], ["N", 0.6667, 0.8333, 0.5271], ["N", 0.5, 0.0, 0.5271], ["N", 0.6667, 0.3333, 0.5271], ["N", 0.8333, 0.6667, 0.5271], ["N", 0.8333, 0.1667, 0.5271], ["Ga", 0.0, 0.5, 0.4855], ["Ga", 0.1667, 0.8333, 0.4855], ["Ga", 0.0, 0.0, 0.4855], ["Ga", 0.1667, 0.3333, 0.4855], ["Ga", 0.3333, 0.6667, 0.4855], ["Ga", 0.3333, 0.1667, 0.4855], ["Ga", 0.5, 0.5, 0.4855], ["Ga", 0.6667, 0.8333, 0.4855], ["Ga", 0.5, 0.0, 0.4855], ["Ga", 0.6667, 0.3333, 0.4855], ["Ga", 0.8333, 0.6667, 0.4855], ["Ga", 0.8333, 0.1667, 0.4855], ["N", 0.1667, 0.6667, 0.4719], ["N", 0.3333, 1.0, 0.4719], ["N", 0.1667, 0.1667, 0.4719], ["N", 0.3333, 0.5, 0.4719], ["N", 0.5, 0.8333, 0.4719], ["N", 0.5, 0.3333, 0.4719], ["N", 0.6667, 0.6667, 0.4719], ["N", 0.8333, 1.0, 0.4719], ["N", 0.6667, 0.1667, 0.4719], ["N", 0.8333, 0.5, 0.4719], ["N", 0.0, 0.8333, 0.4719], ["N", 1.0, 0.3333, 0.4719], ["Ga", 0.1667, 0.6667, 0.4304], ["Ga", 0.3333, 1.0, 0.4304], ["Ga", 0.1667, 0.1667, 0.4304], ["Ga", 0.3333, 0.5, 0.4304], ["Ga", 0.5, 0.8333, 0.4304], ["Ga", 0.5, 0.3333, 0.4304], ["Ga", 0.6667, 0.6667, 0.4304], ["Ga", 0.8333, 1.0, 0.4304], ["Ga", 0.6667, 0.1667, 0.4304], ["Ga", 0.8333, 0.5, 0.4304], ["Ga", 0.0, 0.8333, 0.4304], ["Ga", 1.0, 0.3333, 0.4304], ["N", 0.0, 0.5, 0.4168], ["N", 0.1667, 0.8333, 0.4168], ["N", 0.0, 0.0, 0.4168], ["N", 0.1667, 0.3333, 0.4168], ["N", 0.3333, 0.6667, 0.4168], ["N", 0.3333, 0.1667, 0.4168], ["N", 0.5, 0.5, 0.4168], ["N", 0.6667, 0.8333, 0.4168], ["N", 0.5, 0.0, 0.4168], ["N", 0.6667, 0.3333, 0.4168], ["N", 0.8333, 0.6667, 0.4168], ["N", 0.8333, 0.1667, 0.4168], ["Ga", 0.0, 0.5, 0.3752], ["Ga", 0.1667, 0.8333, 0.3752], ["Ga", 0.0, 0.0, 0.3752], ["Ga", 0.1667, 0.3333, 0.3752], ["Ga", 0.3333, 0.6667, 0.3752], ["Ga", 0.3333, 0.1667, 0.3752], ["Ga", 0.5, 0.5, 0.3752], ["Ga", 0.6667, 0.8333, 0.3752], ["Ga", 0.5, 0.0, 0.3752], ["Ga", 0.6667, 0.3333, 0.3752], ["Ga", 0.8333, 0.6667, 0.3752], ["Ga", 0.8333, 0.1667, 0.3752], ["N", 0.1667, 0.6667, 0.3616], ["N", 0.3333, 1.0, 0.3616], ["N", 0.1667, 0.1667, 0.3616], ["N", 0.3333, 0.5, 0.3616], ["N", 0.5, 0.8333, 0.3616], ["N", 0.5, 0.3333, 0.3616], ["N", 0.6667, 0.6667, 0.3616], ["N", 0.8333, 1.0, 0.3616], ["N", 0.6667, 0.1667, 0.3616], ["N", 0.8333, 0.5, 0.3616], ["N", 0.0, 0.8333, 0.3616], ["N", 1.0, 0.3333, 0.3616], ["H", 0.3333, 1.0, 0.34], ["H", 0.1667, 0.1667, 0.34], ["H", 0.3333, 0.5, 0.34], ["H", 0.5, 0.8333, 0.34], ["H", 0.6667, 0.6667, 0.34], ["H", 0.6667, 0.1667, 0.34], ["H", 0.8333, 0.5, 0.34], ["H", 0.0, 0.8333, 0.34], ["H", 1.0, 0.3333, 0.34], ["Ga", 0.005, 0.5006, 0.9996], ["Ga", 0.1691, 0.8327, 0.0002], ["Ga", 0.0037, 0.9996, 0.9999], ["Ga", 0.1697, 0.3335, 0.9998], ["Ga", 0.339, 0.6681, 0.9996], ["Ga", 0.336, 0.1679, 0.0013], ["Ga", 0.5043, 0.5026, 0.0013], ["Ga", 0.6699, 0.8358, 0.9997], ["Ga", 0.5055, 0.0009, 0.9994], ["Ga", 0.6715, 0.3336, 0.0004], ["Ga", 0.84, 0.6691, 0.0005], ["Ga", 0.8367, 0.1679, 0.9975], ["N", 0.1718, 0.6673, 0.0134], ["N", 0.3371, 0.9993, 0.0134], ["N", 0.169, 0.1673, 0.0139], ["N", 0.3364, 0.5011, 0.0137], ["N", 0.5028, 0.8343, 0.0136], ["N", 0.5052, 0.3358, 0.014], ["N", 0.6724, 0.6692, 0.0135], ["N", 0.8366, 0.0014, 0.0129], ["N", 0.6701, 0.1668, 0.0131], ["N", 0.8377, 0.5013, 0.0135], ["N", 0.0043, 0.8339, 0.0141], ["N", 0.0028, 0.3339, 0.0131], ["Ga", 0.1674, 0.6667, 0.0549], ["Ga", 0.334, 0.9996, 0.055], ["Ga", 0.1668, 0.1668, 0.0552], ["Ga", 0.3333, 0.5001, 0.0551], ["Ga", 0.5003, 0.8335, 0.055], ["Ga", 0.501, 0.3337, 0.0553], ["Ga", 0.6677, 0.6675, 0.0551], ["Ga", 0.8338, 0.0006, 0.0545], ["Ga", 0.6674, 0.1664, 0.0547], ["Ga", 0.8341, 0.5002, 0.055], ["Ga", 0.0007, 0.8336, 0.0553], ["Ga", 1.0, 0.3331, 0.0546], ["N", 0.0, 0.5, 0.0687], ["N", 0.1667, 0.8333, 0.0687], ["N", 0.0, 0.0, 0.0687], ["N", 0.1667, 0.3333, 0.0687], ["N", 0.3333, 0.6667, 0.0687], ["N", 0.3333, 0.1667, 0.0687], ["N", 0.5, 0.5, 0.0687], ["N", 0.6667, 0.8333, 0.0687], ["N", 0.5, 0.0, 0.0687], ["N", 0.6667, 0.3333, 0.0687], ["N", 0.8333, 0.6667, 0.0687], ["N", 0.8333, 0.1667, 0.0687], ["Ga", 0.0, 0.5, 0.1103], ["Ga", 0.1667, 0.8333, 0.1103], ["Ga", 0.0, 0.0, 0.1103], ["Ga", 0.1667, 0.3333, 0.1103], ["Ga", 0.3333, 0.6667, 0.1103], ["Ga", 0.3333, 0.1667, 0.1103], ["Ga", 0.5, 0.5, 0.1103], ["Ga", 0.6667, 0.8333, 0.1103], ["Ga", 0.5, 0.0, 0.1103], ["Ga", 0.6667, 0.3333, 0.1103], ["Ga", 0.8333, 0.6667, 0.1103], ["Ga", 0.8333, 0.1667, 0.1103], ["N", 0.1667, 0.6667, 0.1239], ["N", 0.3333, 1.0, 0.1239], ["N", 0.1667, 0.1667, 0.1239], ["N", 0.3333, 0.5, 0.1239], ["N", 0.5, 0.8333, 0.1239], ["N", 0.5, 0.3333, 0.1239], ["N", 0.6667, 0.6667, 0.1239], ["N", 0.8333, 1.0, 0.1239], ["N", 0.6667, 0.1667, 0.1239], ["N", 0.8333, 0.5, 0.1239], ["N", 0.0, 0.8333, 0.1239], ["N", 1.0, 0.3333, 0.1239], ["Ga", 0.1667, 0.6667, 0.1655], ["Ga", 0.3333, 1.0, 0.1655], ["Ga", 0.1667, 0.1667, 0.1655], ["Ga", 0.3333, 0.5, 0.1655], ["Ga", 0.5, 0.8333, 0.1655], ["Ga", 0.5, 0.3333, 0.1655], ["Ga", 0.6667, 0.6667, 0.1655], ["Ga", 0.8333, 1.0, 0.1655], ["Ga", 0.6667, 0.1667, 0.1655], ["Ga", 0.8333, 0.5, 0.1655], ["Ga", 0.0, 0.8333, 0.1655], ["Ga", 1.0, 0.3333, 0.1655], ["N", 0.0, 0.5, 0.1791], ["N", 0.1667, 0.8333, 0.1791], ["N", 0.0, 0.0, 0.1791], ["N", 0.1667, 0.3333, 0.1791], ["N", 0.3333, 0.6667, 0.1791], ["N", 0.3333, 0.1667, 0.1791], ["N", 0.5, 0.5, 0.1791], ["N", 0.6667, 0.8333, 0.1791], ["N", 0.5, 0.0, 0.1791], ["N", 0.6667, 0.3333, 0.1791], ["N", 0.8333, 0.6667, 0.1791], ["N", 0.8333, 0.1667, 0.1791], ["Ga", 0.0, 0.5, 0.2206], ["Ga", 0.1667, 0.8333, 0.2206], ["Ga", 0.0, 0.0, 0.2206], ["Ga", 0.1667, 0.3333, 0.2206], ["Ga", 0.3333, 0.6667, 0.2206], ["Ga", 0.3333, 0.1667, 0.2206], ["Ga", 0.5, 0.5, 0.2206], ["Ga", 0.6667, 0.8333, 0.2206], ["Ga", 0.5, 0.0, 0.2206], ["Ga", 0.6667, 0.3333, 0.2206], ["Ga", 0.8333, 0.6667, 0.2206], ["Ga", 0.8333, 0.1667, 0.2206], ["N", 0.1667, 0.6667, 0.2342], ["N", 0.3333, 1.0, 0.2342], ["N", 0.1667, 0.1667, 0.2342], ["N", 0.3333, 0.5, 0.2342], ["N", 0.5, 0.8333, 0.2342], ["N", 0.5, 0.3333, 0.2342], ["N", 0.6667, 0.6667, 0.2342], ["N", 0.8333, 1.0, 0.2342], ["N", 0.6667, 0.1667, 0.2342], ["N", 0.8333, 0.5, 0.2342], ["N", 0.0, 0.8333, 0.2342], ["N", 1.0, 0.3333, 0.2342], ["H", 0.3333, 1.0, 0.2559], ["H", 0.1667, 0.1667, 0.2559], ["H", 0.3333, 0.5, 0.2559], ["H", 0.5, 0.8333, 0.2559], ["H", 0.6667, 0.6667, 0.2559], ["H", 0.6667, 0.1667, 0.2559], ["H", 0.8333, 0.5, 0.2559], ["H", 0.0, 0.8333, 0.2559], ["H", 1.0, 0.3333, 0.2559], ["Sc", 0.0783, 0.4707, 0.7686], ["O", 0.9987, 0.8295, 0.6815], ["O", 0.4838, 0.172, 0.9141], ["O", 0.334, 0.8378, 0.9151], ["O", 0.8612, 0.3752, 0.7742], ["Sc", 0.685, 0.6797, 0.9393], ["O", 0.9871, 0.959, 0.8114], ["Sc", 0.9901, 0.3134, 0.8336], ["O", 0.6685, 0.1588, 0.6833], ["O", 0.6767, 0.3206, 0.6351], ["Sc", 0.7732, 0.1706, 0.7783], ["Sc", 0.129, 0.6728, 0.8241], ["O", 0.7174, 0.6313, 0.7999], ["O", 0.5481, 0.6798, 0.9068], ["Sc", 0.0134, 0.8525, 0.935], ["O", 0.6468, 0.8154, 0.9608], ["Sc", 0.0053, 0.6721, 0.6538], ["O", 0.3333, 0.6725, 0.6354], ["O", 0.8646, 0.5242, 0.6813], ["O", 0.3157, 0.532, 0.6869], ["O", 0.1894, 0.9895, 0.9111], ["O", 0.0113, 0.5228, 0.9606], ["O", 0.8477, 0.6845, 0.6332], ["O", 0.8385, 0.3898, 0.9042], ["O", 0.5833, 0.3666, 0.7598], ["O", 0.1677, 0.6771, 0.6809], ["O", 0.3402, 0.1565, 0.636], ["Sc", 0.1819, 0.0189, 0.6617], ["Sc", 0.2078, 0.8452, 0.8819], ["Sc", 0.8442, 0.5007, 0.9384], ["Sc", 0.9621, 0.6798, 0.7142], ["O", 0.0288, 0.6821, 0.9089], ["O", 0.1697, 0.3639, 0.8541], ["Sc", 0.7803, 0.5159, 0.775], ["Sc", 0.8704, 0.733, 0.8286], ["O", 0.8697, 0.0559, 0.7693], ["Ca", 0.9963, 0.0022, 0.7208], ["O", 0.8506, 0.6779, 0.96], ["O", 0.6635, 0.6643, 0.6833], ["Sc", 0.327, 0.3564, 0.8322], ["O", 0.811, 0.134, 0.8206], ["Sc", 0.6727, 0.0008, 0.6618], ["O", 0.4201, 0.432, 0.7314], ["Sc", 0.5657, 0.5007, 0.8802], ["O", 0.2592, 0.7134, 0.8582], ["Sc", 0.5139, 0.8413, 0.9342], ["O", 0.9851, 0.4842, 0.843], ["O", 0.1813, 0.4566, 0.7364], ["Sc", 0.5066, 0.1765, 0.6607], ["Sc", 0.3907, 0.3271, 0.7678], ["O", 0.7392, 0.8176, 0.8432], ["Sc", 0.1392, 0.78, 0.7654], ["O", 0.683, 0.3441, 0.9606], ["Sc", 0.1763, 0.6598, 0.9365], ["Sc", 0.4334, 0.8689, 0.782], ["O", 0.8419, 0.1722, 0.9591], ["Sc", 0.238, 0.3457, 0.7123], ["O", 0.5453, 0.331, 0.6882], ["O", 0.3424, 0.6639, 0.9594], ["O", 0.5078, 0.9931, 0.9593], ["O", 0.0143, 0.993, 0.9611], ["Ca", 0.4989, 0.0152, 0.7185], ["Sc", 0.8288, 0.8287, 0.6613], ["O", 0.1747, 0.8447, 0.6347], ["O", 0.0095, 0.004, 0.6363], ["Sc", 0.1668, 0.4947, 0.6564], ["Sc", 0.8372, 0.336, 0.6648], ["O", 0.258, 0.1844, 0.8051], ["Sc", 0.6033, 0.4641, 0.7196], ["O", 0.2914, 0.026, 0.8587], ["O", 0.6611, 0.9715, 0.9056], ["O", 0.7597, 0.5797, 0.8597], ["O", 0.3446, 0.0056, 0.6818], ["O", 0.3808, 0.3618, 0.9107], ["Sc", 0.9034, 0.541, 0.8763], ["O", 0.6726, 0.5086, 0.9172], ["O", 0.3614, 0.1714, 0.9629], ["Sc", 0.2871, 0.5625, 0.8722], ["O", 0.1472, 0.157, 0.6868], ["Sc", 0.4976, 0.6619, 0.6632], ["O", 0.0111, 0.3375, 0.6802], ["O", 0.171, 0.8327, 0.9603], ["O", 0.4484, 0.3222, 0.8583], ["O", 0.0736, 0.3178, 0.7963], ["Sc", 0.0058, 0.1711, 0.6593], ["Ca", 0.0045, 0.1592, 0.9378], ["Sc", 0.3398, 0.8424, 0.6585], ["O", 0.0569, 0.7837, 0.8488], ["O", 0.7927, 0.5962, 0.7373], ["O", 0.6675, 0.8351, 0.637], ["O", 0.4966, 0.5281, 0.6344], ["Ca", 0.6936, 0.1742, 0.9272], ["O", 0.2159, 0.6395, 0.7901], ["Sc", 0.7886, 0.9496, 0.8092], ["O", 0.0697, 0.6136, 0.7385], ["Sc", 0.1896, 0.9895, 0.823], ["Sc", 0.0728, 0.1437, 0.7833], ["O", 0.5077, 0.5059, 0.9614], ["Sc", 0.7104, 0.8465, 0.8862], ["Sc", 0.5585, 0.6482, 0.8142], ["O", 0.844, 0.8353, 0.9123], ["O", 0.493, 0.8429, 0.6835], ["O", 0.579, 0.0521, 0.7659], ["Sc", 0.3428, 0.0043, 0.9408], ["O", 0.1514, 0.3327, 0.6339], ["O", 0.2704, 0.8971, 0.7996], ["Sc", 0.3306, 0.4813, 0.9383], ["O", 0.9773, 0.6712, 0.7958], ["O", 0.5081, 0.0016, 0.6356], ["Ca", 0.6605, 0.4981, 0.6548], ["O", 0.0002, 0.5011, 0.6344], ["Sc", 0.5111, 0.3372, 0.9407], ["Sc", 0.3461, 0.1752, 0.8885], ["O", 0.4537, 0.5638, 0.8519], ["O", 0.0581, 0.8557, 0.7397], ["O", 0.4146, 0.4669, 0.7971], ["O", 0.1814, 0.336, 0.9607], ["O", 0.1813, 0.197, 0.7478], ["O", 0.3418, 0.8174, 0.7435], ["O", 0.2174, 0.5286, 0.9112], ["Sc", 0.251, 0.6434, 0.7168], ["O", 0.8421, 0.9975, 0.682], ["O", 0.8333, 0.1657, 0.6367], ["O", 0.5778, 0.8237, 0.7979]]}, "structure_after_r2scan": {"lattice_angstrom": [[9.567, 5.524, 0.0], [-9.567, 5.524, 0.0], [0.0, 0.0, 47.089]], "sites_fractional": [["Ga", 0.9969, 0.4978, 0.5948], ["Ga", 0.1669, 0.8364, 0.595], ["Ga", 0.0003, 0.0001, 0.5961], ["Ga", 0.1648, 0.3325, 0.5952], ["Ga", 0.3322, 0.6664, 0.5956], ["Ga", 0.3326, 0.1671, 0.5971], ["Ga", 0.4949, 0.5024, 0.5968], ["Ga", 0.6638, 0.832, 0.5966], ["Ga", 0.4995, 0.0004, 0.5958], ["Ga", 0.666, 0.3311, 0.5962], ["Ga", 0.8317, 0.6684, 0.5941], ["Ga", 0.8314, 0.1668, 0.5966], ["N", 0.1648, 0.6671, 0.5824], ["N", 0.3341, 0.0016, 0.5821], ["N", 0.1668, 0.1663, 0.5825], ["N", 0.3296, 0.4999, 0.5818], ["N", 0.4988, 0.8331, 0.5824], ["N", 0.4994, 0.3352, 0.5835], ["N", 0.6641, 0.6674, 0.5821], ["N", 0.8321, 0.9996, 0.5831], ["N", 0.6659, 0.1657, 0.5822], ["N", 0.8307, 0.4995, 0.5821], ["N", 0.0002, 0.835, 0.5817], ["N", 0.9964, 0.3316, 0.5818], ["Ga", 0.1667, 0.6668, 0.5408], ["Ga", 0.3338, 0.0006, 0.5408], ["Ga", 0.167, 0.1666, 0.541], ["Ga", 0.333, 0.5, 0.5407], ["Ga", 0.5001, 0.8334, 0.5409], ["Ga", 0.4998, 0.3337, 0.5416], ["Ga", 0.6659, 0.6668, 0.5408], ["Ga", 0.8331, 1.0, 0.5413], ["Ga", 0.6668, 0.1666, 0.5409], ["Ga", 0.8327, 0.4996, 0.5407], ["Ga", 0.0003, 0.834, 0.5405], ["Ga", 0.9993, 0.3327, 0.5407], ["N", 0.0, 0.5, 0.5271], ["N", 0.1667, 0.8333, 0.5271], ["N", 0.0, 0.0, 0.5271], ["N", 0.1667, 0.3333, 0.5271], ["N", 0.3333, 0.6667, 0.5271], ["N", 0.3333, 0.1667, 0.5271], ["N", 0.5, 0.5, 0.5271], ["N", 0.6667, 0.8333, 0.5271], ["N", 0.5, 0.0, 0.5271], ["N", 0.6667, 0.3333, 0.5271], ["N", 0.8333, 0.6667, 0.5271], ["N", 0.8333, 0.1667, 0.5271], ["Ga", 0.0, 0.5, 0.4855], ["Ga", 0.1667, 0.8333, 0.4855], ["Ga", 0.0, 0.0, 0.4855], ["Ga", 0.1667, 0.3333, 0.4855], ["Ga", 0.3333, 0.6667, 0.4855], ["Ga", 0.3333, 0.1667, 0.4855], ["Ga", 0.5, 0.5, 0.4855], ["Ga", 0.6667, 0.8333, 0.4855], ["Ga", 0.5, 0.0, 0.4855], ["Ga", 0.6667, 0.3333, 0.4855], ["Ga", 0.8333, 0.6667, 0.4855], ["Ga", 0.8333, 0.1667, 0.4855], ["N", 0.1667, 0.6667, 0.4719], ["N", 0.3333, 1.0, 0.4719], ["N", 0.1667, 0.1667, 0.4719], ["N", 0.3333, 0.5, 0.4719], ["N", 0.5, 0.8333, 0.4719], ["N", 0.5, 0.3333, 0.4719], ["N", 0.6667, 0.6667, 0.4719], ["N", 0.8333, 1.0, 0.4719], ["N", 0.6667, 0.1667, 0.4719], ["N", 0.8333, 0.5, 0.4719], ["N", 0.0, 0.8333, 0.4719], ["N", 1.0, 0.3333, 0.4719], ["Ga", 0.1667, 0.6667, 0.4304], ["Ga", 0.3333, 1.0, 0.4304], ["Ga", 0.1667, 0.1667, 0.4304], ["Ga", 0.3333, 0.5, 0.4304], ["Ga", 0.5, 0.8333, 0.4304], ["Ga", 0.5, 0.3333, 0.4304], ["Ga", 0.6667, 0.6667, 0.4304], ["Ga", 0.8333, 1.0, 0.4304], ["Ga", 0.6667, 0.1667, 0.4304], ["Ga", 0.8333, 0.5, 0.4304], ["Ga", 0.0, 0.8333, 0.4304], ["Ga", 1.0, 0.3333, 0.4304], ["N", 0.0, 0.5, 0.4168], ["N", 0.1667, 0.8333, 0.4168], ["N", 0.0, 0.0, 0.4168], ["N", 0.1667, 0.3333, 0.4168], ["N", 0.3333, 0.6667, 0.4168], ["N", 0.3333, 0.1667, 0.4168], ["N", 0.5, 0.5, 0.4168], ["N", 0.6667, 0.8333, 0.4168], ["N", 0.5, 0.0, 0.4168], ["N", 0.6667, 0.3333, 0.4168], ["N", 0.8333, 0.6667, 0.4168], ["N", 0.8333, 0.1667, 0.4168], ["Ga", 0.0, 0.5, 0.3752], ["Ga", 0.1667, 0.8333, 0.3752], ["Ga", 0.0, 0.0, 0.3752], ["Ga", 0.1667, 0.3333, 0.3752], ["Ga", 0.3333, 0.6667, 0.3752], ["Ga", 0.3333, 0.1667, 0.3752], ["Ga", 0.5, 0.5, 0.3752], ["Ga", 0.6667, 0.8333, 0.3752], ["Ga", 0.5, 0.0, 0.3752], ["Ga", 0.6667, 0.3333, 0.3752], ["Ga", 0.8333, 0.6667, 0.3752], ["Ga", 0.8333, 0.1667, 0.3752], ["N", 0.1667, 0.6667, 0.3616], ["N", 0.3333, 1.0, 0.3616], ["N", 0.1667, 0.1667, 0.3616], ["N", 0.3333, 0.5, 0.3616], ["N", 0.5, 0.8333, 0.3616], ["N", 0.5, 0.3333, 0.3616], ["N", 0.6667, 0.6667, 0.3616], ["N", 0.8333, 1.0, 0.3616], ["N", 0.6667, 0.1667, 0.3616], ["N", 0.8333, 0.5, 0.3616], ["N", 0.0, 0.8333, 0.3616], ["N", 1.0, 0.3333, 0.3616], ["H", 0.3333, 1.0, 0.34], ["H", 0.1667, 0.1667, 0.34], ["H", 0.3333, 0.5, 0.34], ["H", 0.5, 0.8333, 0.34], ["H", 0.6667, 0.6667, 0.34], ["H", 0.6667, 0.1667, 0.34], ["H", 0.8333, 0.5, 0.34], ["H", 0.0, 0.8333, 0.34], ["H", 1.0, 0.3333, 0.34], ["Ga", 0.0016, 0.4993, 0.9998], ["Ga", 0.1657, 0.8314, 0.0003], ["Ga", 0.0006, 0.9988, 0.0], ["Ga", 0.1673, 0.3328, 0.0001], ["Ga", 0.3354, 0.6668, 0.9997], ["Ga", 0.333, 0.1661, 0.0015], ["Ga", 0.5008, 0.5008, 0.0013], ["Ga", 0.6663, 0.8343, 0.9996], ["Ga", 0.5018, 0.9994, 0.9994], ["Ga", 0.6678, 0.332, 0.0006], ["Ga", 0.8365, 0.6677, 0.0007], ["Ga", 0.8336, 0.1669, 0.9977], ["N", 0.1688, 0.6663, 0.0133], ["N", 0.3341, 0.9978, 0.0135], ["N", 0.1665, 0.1662, 0.0139], ["N", 0.3341, 0.5007, 0.0137], ["N", 0.4997, 0.8332, 0.0136], ["N", 0.502, 0.3345, 0.014], ["N", 0.6692, 0.6678, 0.0134], ["N", 0.8334, 0.0, 0.0129], ["N", 0.667, 0.1654, 0.0131], ["N", 0.8346, 0.5, 0.0135], ["N", 0.0013, 0.8329, 0.014], ["N", 0.0002, 0.3329, 0.0132], ["Ga", 0.1671, 0.6666, 0.0549], ["Ga", 0.3337, 0.9994, 0.055], ["Ga", 0.1664, 0.1667, 0.0552], ["Ga", 0.333, 0.5002, 0.0551], ["Ga", 0.4999, 0.8334, 0.0549], ["Ga", 0.5006, 0.3336, 0.0553], ["Ga", 0.6673, 0.6673, 0.055], ["Ga", 0.8333, 0.0004, 0.0545], ["Ga", 0.667, 0.1661, 0.0547], ["Ga", 0.8337, 0.5001, 0.055], ["Ga", 0.0003, 0.8336, 0.0553], ["Ga", 0.9996, 0.3329, 0.0546], ["N", 0.0, 0.5, 0.0687], ["N", 0.1667, 0.8333, 0.0687], ["N", 0.0, 0.0, 0.0687], ["N", 0.1667, 0.3333, 0.0687], ["N", 0.3333, 0.6667, 0.0687], ["N", 0.3333, 0.1667, 0.0687], ["N", 0.5, 0.5, 0.0687], ["N", 0.6667, 0.8333, 0.0687], ["N", 0.5, 0.0, 0.0687], ["N", 0.6667, 0.3333, 0.0687], ["N", 0.8333, 0.6667, 0.0687], ["N", 0.8333, 0.1667, 0.0687], ["Ga", 0.0, 0.5, 0.1103], ["Ga", 0.1667, 0.8333, 0.1103], ["Ga", 0.0, 0.0, 0.1103], ["Ga", 0.1667, 0.3333, 0.1103], ["Ga", 0.3333, 0.6667, 0.1103], ["Ga", 0.3333, 0.1667, 0.1103], ["Ga", 0.5, 0.5, 0.1103], ["Ga", 0.6667, 0.8333, 0.1103], ["Ga", 0.5, 0.0, 0.1103], ["Ga", 0.6667, 0.3333, 0.1103], ["Ga", 0.8333, 0.6667, 0.1103], ["Ga", 0.8333, 0.1667, 0.1103], ["N", 0.1667, 0.6667, 0.1239], ["N", 0.3333, 1.0, 0.1239], ["N", 0.1667, 0.1667, 0.1239], ["N", 0.3333, 0.5, 0.1239], ["N", 0.5, 0.8333, 0.1239], ["N", 0.5, 0.3333, 0.1239], ["N", 0.6667, 0.6667, 0.1239], ["N", 0.8333, 1.0, 0.1239], ["N", 0.6667, 0.1667, 0.1239], ["N", 0.8333, 0.5, 0.1239], ["N", 0.0, 0.8333, 0.1239], ["N", 1.0, 0.3333, 0.1239], ["Ga", 0.1667, 0.6667, 0.1655], ["Ga", 0.3333, 1.0, 0.1655], ["Ga", 0.1667, 0.1667, 0.1655], ["Ga", 0.3333, 0.5, 0.1655], ["Ga", 0.5, 0.8333, 0.1655], ["Ga", 0.5, 0.3333, 0.1655], ["Ga", 0.6667, 0.6667, 0.1655], ["Ga", 0.8333, 1.0, 0.1655], ["Ga", 0.6667, 0.1667, 0.1655], ["Ga", 0.8333, 0.5, 0.1655], ["Ga", 0.0, 0.8333, 0.1655], ["Ga", 1.0, 0.3333, 0.1655], ["N", 0.0, 0.5, 0.1791], ["N", 0.1667, 0.8333, 0.1791], ["N", 0.0, 0.0, 0.1791], ["N", 0.1667, 0.3333, 0.1791], ["N", 0.3333, 0.6667, 0.1791], ["N", 0.3333, 0.1667, 0.1791], ["N", 0.5, 0.5, 0.1791], ["N", 0.6667, 0.8333, 0.1791], ["N", 0.5, 0.0, 0.1791], ["N", 0.6667, 0.3333, 0.1791], ["N", 0.8333, 0.6667, 0.1791], ["N", 0.8333, 0.1667, 0.1791], ["Ga", 0.0, 0.5, 0.2206], ["Ga", 0.1667, 0.8333, 0.2206], ["Ga", 0.0, 0.0, 0.2206], ["Ga", 0.1667, 0.3333, 0.2206], ["Ga", 0.3333, 0.6667, 0.2206], ["Ga", 0.3333, 0.1667, 0.2206], ["Ga", 0.5, 0.5, 0.2206], ["Ga", 0.6667, 0.8333, 0.2206], ["Ga", 0.5, 0.0, 0.2206], ["Ga", 0.6667, 0.3333, 0.2206], ["Ga", 0.8333, 0.6667, 0.2206], ["Ga", 0.8333, 0.1667, 0.2206], ["N", 0.1667, 0.6667, 0.2342], ["N", 0.3333, 1.0, 0.2342], ["N", 0.1667, 0.1667, 0.2342], ["N", 0.3333, 0.5, 0.2342], ["N", 0.5, 0.8333, 0.2342], ["N", 0.5, 0.3333, 0.2342], ["N", 0.6667, 0.6667, 0.2342], ["N", 0.8333, 1.0, 0.2342], ["N", 0.6667, 0.1667, 0.2342], ["N", 0.8333, 0.5, 0.2342], ["N", 0.0, 0.8333, 0.2342], ["N", 1.0, 0.3333, 0.2342], ["H", 0.3333, 1.0, 0.2559], ["H", 0.1667, 0.1667, 0.2559], ["H", 0.3333, 0.5, 0.2559], ["H", 0.5, 0.8333, 0.2559], ["H", 0.6667, 0.6667, 0.2559], ["H", 0.6667, 0.1667, 0.2559], ["H", 0.8333, 0.5, 0.2559], ["H", 0.0, 0.8333, 0.2559], ["H", 1.0, 0.3333, 0.2559], ["Sc", 0.0389, 0.4584, 0.7684], ["O", 0.9869, 0.8235, 0.6817], ["O", 0.4729, 0.1658, 0.9138], ["O", 0.3198, 0.8323, 0.9148], ["O", 0.8231, 0.3655, 0.7755], ["Sc", 0.6756, 0.6736, 0.9396], ["O", 0.9472, 0.9459, 0.8124], ["Sc", 0.9497, 0.2998, 0.834], ["O", 0.6601, 0.1553, 0.6831], ["O", 0.6687, 0.3185, 0.6356], ["Sc", 0.7356, 0.1606, 0.7801], ["Sc", 0.0927, 0.663, 0.8242], ["O", 0.678, 0.6181, 0.8011], ["O", 0.5367, 0.6717, 0.9082], ["Sc", 0.0016, 0.8486, 0.9354], ["O", 0.6368, 0.8096, 0.9611], ["Sc", 0.9978, 0.6685, 0.6548], ["O", 0.3276, 0.6685, 0.6353], ["O", 0.8542, 0.518, 0.6816], ["O", 0.302, 0.5283, 0.6881], ["O", 0.177, 0.9857, 0.9116], ["O", 0.0027, 0.5199, 0.9609], ["O", 0.8394, 0.679, 0.6334], ["O", 0.8254, 0.3841, 0.9046], ["O", 0.5407, 0.3462, 0.7626], ["O", 0.1596, 0.6717, 0.6797], ["O", 0.3311, 0.1508, 0.6361], ["Sc", 0.173, 0.0138, 0.662], ["Sc", 0.1855, 0.8366, 0.8817], ["Sc", 0.8349, 0.496, 0.9389], ["Sc", 0.9198, 0.6668, 0.7148], ["O", 0.0127, 0.6763, 0.9094], ["O", 0.1268, 0.3399, 0.8544], ["Sc", 0.7396, 0.5011, 0.7769], ["Sc", 0.8356, 0.724, 0.8288], ["O", 0.8266, 0.0424, 0.7711], ["Ca", 0.9755, 0.996, 0.7196], ["O", 0.8419, 0.6736, 0.9603], ["O", 0.659, 0.6691, 0.6829], ["Sc", 0.292, 0.3404, 0.8336], ["O", 0.7699, 0.1208, 0.8221], ["Sc", 0.6648, 0.9977, 0.6614], ["O", 0.3825, 0.4123, 0.7324], ["Sc", 0.5379, 0.493, 0.8812], ["O", 0.2267, 0.7034, 0.8577], ["Sc", 0.5023, 0.8352, 0.9347], ["O", 0.9566, 0.4765, 0.8443], ["O", 0.1463, 0.4452, 0.7369], ["Sc", 0.4974, 0.1713, 0.6608], ["Sc", 0.3474, 0.3111, 0.7694], ["O", 0.7022, 0.8031, 0.8438], ["Sc", 0.1006, 0.7672, 0.7655], ["O", 0.6739, 0.3397, 0.9608], ["Sc", 0.1657, 0.6559, 0.9364], ["Sc", 0.3956, 0.8555, 0.7823], ["O", 0.8362, 0.1701, 0.9593], ["Sc", 0.2042, 0.3368, 0.7121], ["O", 0.5284, 0.3212, 0.6886], ["O", 0.333, 0.6603, 0.9594], ["O", 0.498, 0.9883, 0.9594], ["O", 0.0058, 0.9917, 0.9613], ["Ca", 0.4822, 0.9995, 0.7183], ["Sc", 0.8203, 0.8257, 0.6601], ["O", 0.1666, 0.8404, 0.6349], ["O", 0.0032, 0.0006, 0.6358], ["Sc", 0.1601, 0.4923, 0.6562], ["Sc", 0.8294, 0.3313, 0.6648], ["O", 0.217, 0.1713, 0.806], ["Sc", 0.5635, 0.4342, 0.7225], ["O", 0.2647, 0.0167, 0.8584], ["O", 0.6485, 0.9644, 0.9061], ["O", 0.7296, 0.5718, 0.8601], ["O", 0.3353, 0.9991, 0.6819], ["O", 0.3688, 0.3542, 0.9113], ["Sc", 0.8747, 0.5366, 0.8774], ["O", 0.662, 0.5026, 0.9169], ["O", 0.3543, 0.1664, 0.9631], ["Sc", 0.239, 0.541, 0.871], ["O", 0.1339, 0.1499, 0.6868], ["Sc", 0.4887, 0.6584, 0.6639], ["O", 0.0068, 0.3324, 0.6806], ["O", 0.1621, 0.8291, 0.9605], ["O", 0.4236, 0.3147, 0.8583], ["O", 0.028, 0.3042, 0.7962], ["Sc", 0.9985, 0.1669, 0.6584], ["Ca", 0.0011, 0.1609, 0.9381], ["Sc", 0.3319, 0.8376, 0.6582], ["O", 0.0254, 0.7761, 0.8494], ["O", 0.7514, 0.5728, 0.7384], ["O", 0.66, 0.8331, 0.6364], ["O", 0.4909, 0.5251, 0.635], ["Ca", 0.684, 0.1687, 0.9274], ["O", 0.1764, 0.628, 0.7898], ["Sc", 0.7464, 0.9361, 0.8098], ["O", 0.0351, 0.6046, 0.7378], ["Sc", 0.1523, 0.9765, 0.8238], ["Sc", 0.0302, 0.1294, 0.784], ["O", 0.4994, 0.5006, 0.9614], ["Sc", 0.6942, 0.8374, 0.8869], ["Sc", 0.5196, 0.6346, 0.816], ["O", 0.8316, 0.8275, 0.9124], ["O", 0.4877, 0.8417, 0.683], ["O", 0.5442, 0.0375, 0.7666], ["Sc", 0.3322, 0.9987, 0.9405], ["O", 0.1454, 0.3302, 0.6337], ["O", 0.2313, 0.8847, 0.7995], ["Sc", 0.3238, 0.48, 0.938], ["O", 0.9392, 0.6596, 0.7964], ["O", 0.5001, 0.998, 0.6354], ["Ca", 0.6522, 0.4946, 0.6567], ["O", 0.9923, 0.4971, 0.6346], ["Sc", 0.5019, 0.3311, 0.9406], ["Sc", 0.3323, 0.1666, 0.8885], ["O", 0.4126, 0.5481, 0.8539], ["O", 0.0128, 0.8398, 0.741], ["O", 0.375, 0.453, 0.7988], ["O", 0.1769, 0.3354, 0.961], ["O", 0.1393, 0.1841, 0.7486], ["O", 0.3109, 0.8052, 0.7432], ["O", 0.2034, 0.522, 0.9115], ["Sc", 0.2192, 0.6312, 0.7174], ["O", 0.8336, 0.9954, 0.6811], ["O", 0.8269, 0.1645, 0.6364], ["O", 0.5362, 0.8082, 0.7994]]}, "definitions": "The barrier for holes is the channel's valence edge less the insulator's, and that for electrons is the insulator's conduction edge less the channel's. By our own rule, the glass's valence edge passes over one filled level for every 20 anions, which in oxides usually puts it 0.2 to 0.7 eV under the highest, and with nitrogen can put it further. Its conduction edge passes over up to as many empty levels that are spread over fewer than ten atoms.", "run_times": ["r²SCAN and HSE06 on the channel's crystal (4 atoms): 11 s on 16 vCPUs (Intel Xeon).", "melt, quench and vibrations of the glass with PET-MAD, 6 runs (108 atoms): 1,963 to 2,852 s each on 4 vCPUs (AMD EPYC).", "r²SCAN relaxation of the glass in the DFT code, 6 runs (108 atoms): 158 to 622 s each on 16 vCPUs (AMD EPYC, Intel Xeon).", "levels of the glass in the DFT code, once with HSE06 and twice with dielectric-dependent PBE0, 6 runs (108 atoms): 505 to 975 s each on 16 vCPUs (AMD EPYC, Intel Xeon).", "melt and quench of the insulator on the channel with PET-MAD, 10 runs (292 atoms): 872 to 2,027 s each on 16 vCPUs (AMD EPYC, Intel Xeon).", "r²SCAN relaxation of the stack in the DFT code, 10 runs (382 atoms): 420 to 1,007 s each on 16 vCPUs (Intel Xeon)."]}